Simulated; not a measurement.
{"title": "Selective deposition: a molecule's loss from a full layer of SiMe₃Cl [chlorotrimethylsilane] on bare TiN(100), by H₂ [hydrogen]", "notation": "A star marks what is bound to the surface. Where an atom or a bond is called the face's, it may be the layer's.", "scope": "Only a few sorts of loss were searched, and “the by-product” is whatever leaves the layer. The co-reactant has to react within the layer. Any that splits elsewhere on the metal and diffuses in is left out. No other isomer of what leaves was searched.", "series": [{"series": "Selective deposition: a molecule's loss from a layer of SiMe₃Cl [chlorotrimethylsilane] on each surface, by H₂ [hydrogen]", "what_changes": "the surface"}, {"series": "Selective deposition: a molecule's loss from a layer of each inhibitor on bare TiN(100), by H₂ [hydrogen]", "what_changes": "the inhibitor"}, {"series": "Selective deposition: a molecule's loss from a layer of SiMe₃Cl [chlorotrimethylsilane] on bare TiN(100), by each co-reactant", "what_changes": "the co-reactant"}], "method": {"slab": "The slab was cut from the bulk crystal, with 4 atomic layers. The lowest 2 are held at the bulk's places. Its pattern was then repeated in a wider cell. It carries a layer of SiC₃H₉ and Cl from SiMe₃Cl, held by Si–Ti bonds (SiMe₃Cl → SiC₃H₉* + Cl*), with 4 in the cell, or 2.2 per nm². Learned potentials proposed that packing, and it's full by our own criterion. For each sort of loss up to three molecules were tried, from the half that the potential finds better held (or the nearest pairs, for a disulfide), and the easiest is given. A weaker one may go sooner, and the last ones later. For this record DFT relaxed all but the 80 held atoms of the slab's 216 (Ti₈₀Si₄C₁₂H₃₆N₈₀Cl₄), in a periodic cell of 13.36 by 13.36 Å at 90° (1.78 nm²) that is 27.5 Å high.", "dft": "Plane-wave PAW DFT, with a cutoff of 510 eV (around which the plane waves fade out), a 2×2 mesh of k-points shifted from Γ by 0.5 and 0.5 of a step, Gaussian smearing of 0.2 eV and a dipole correction. Each gas is one molecule in a box, at the same cutoff. Structures were converged on r²SCAN+rVV10's own forces, to 0.03 eV/Å unless a doubt says otherwise, by our optimiser, in which a learned potential only chooses the next point. Each energy is then a single point with a search for lower electronic states, magnetic ones included. The values in optB88-vdW, rev-vdW-DF2 and RPBE are such single points on r²SCAN+rVV10's structures, and not those methods' own minima or saddles. RPBE has no dispersion term, so can put a state that dispersion binds, as it does a large adsorbed molecule, far too high.", "search_for_poses": "The bound state is the lowest unreacted one that the searches for reactions met, so only places near the reacting sites were tried.", "search_for_reactions": "The sorts of reaction were chosen by rule, from the molecule's groups and the face's sites. Each was searched with the potential PET-MAD (PET-MAD-S 1.6, learned from r²SCAN without spin), with D3(BJ) added, from many docked starts at a few sites of each kind, by climbing from half-made bonds and by driving them. DFT followed the likeliest paths of the likeliest sorts, going by their tops and by how firmly their products are held. A product is its own path's, and a lower one may lie at another site. A saddle has a negative curvature in DFT, and was followed down on both sides. No barrier was searched for between the gas, the bound state and a path's own start. A lower path, or another reaction altogether, may exist.", "warnings": "The optimiser's points go through the program's interface for dynamics, which can warn of a trajectory's energy whenever the search jumps to an unrelated structure. A real change of electronic state at a given structure shows against its single point, and is then listed as a doubt.", "states": "All of these are r²SCAN+rVV10's, unless a key names another method. An atom's number is its place in the cell, and a bonded neighbour is any atom within about 1.3 times the sum of the covalent radii, which at a saddle can be a mere contact. Energies count from the surface before the step, with any arriving gas far away. An imaginary wavenumber is from DFT's curvature along a direction that the optimiser's model gave, so its size is a lower limit. Where a molecule has no bound empty level, its LUMO is a state of its box. The dipole is the whole cell's, and is positive where its positive end is on top. Lists of vibrations hold the other atoms still, and so can give a smaller imaginary one. Positions are those of the molecule and the atoms that hold it, with the vacuum along +z."}, "known_errors": ["This method's transition states missed our check against measurements: r²SCAN+rVV10 put 18 of 19, mostly of small molecules on silicon and metals, lower against the gas than experiments do, and was off by 0.38 eV on average (76% of their mean size, or 3.7 decades in a rate at 250 °C), and rev-vdW-DF2 by 0.30 eV (59%). A second check judged r²SCAN+rVV10's mean errors by pass marks that we fixed beforehand. Its measurements are mostly of small molecules, and its desorptions mostly of weakly bound ones, near 200 K. The 55 free-energy barriers to desorption from metals were 22% off, mostly too high, which passes, but is no better than guessing one value for all (rev-vdW-DF2 was 30% off, mostly too low, and misses). Without Au and Ag r²SCAN+rVV10's error is 32%, which would miss. The 31 on bare oxides and graphite were 18% off, which passes (rev-vdW-DF2 was 29% off, and misses). The 20 prefactors of desorption were 1.5 decades off, mostly too high, which only just passes, but is no better than guessing one value for all. The 16 free-energy barriers to a first reaction on metals were 26% off, mostly too low, which misses (rev-vdW-DF2 was 26% off, mostly too low, and misses). The 14 free-energy barriers to a layer's decomposition on metals were 51% off, mostly too high, which misses, and is no better than guessing one value for all (rev-vdW-DF2 was 50% off, and misses). The worst was four times too high, in a perfect layer that left its fragments no free site, and 3 more layers gave no value. The 10 chances that a precursor reacts at a collision were 4.2 decades off, too high in 8, which misses, and is no better than guessing one value for all (rev-vdW-DF2 was 4.0 decades off, too high in 8, and misses). About half of those references are our estimates from the dose that saturates a face, whereas the calculation is for its best site. The 12 chances that H₂ or CH₄ reacts at a collision with a metal were 1.6 decades off, too high in 12, which passes (rev-vdW-DF2 was 1.0 decades off, too high in 10, and passes). The 43 full layers' densities were 27% off, which misses. On metals the outcome was right for 42 of 43 molecules that react on heating, and 18 of 27 that leave whole, which misses. Another 5 of its slowest cases hadn't ended. No rate was checked for a precursor of Mo, Ru or Hf, on a native oxide, or for any precursor on a layer.", "Outside the rates, energies are electronic ones, extrapolated to no smearing, with no zero-point, thermal or entropy terms and no spin–orbit coupling. They hold for this slab and coverage, and the slab's size wasn't varied for this case.", "The layer is one small, perfect patch, and its neighbours' rearranging adds noise to every energy. A molecule beside a gap, a step or an earlier loss may go much sooner. One that has made further bonds to the face or to its neighbours, which this layer leaves out, may go much later.", "These are calculated steps on ideal slabs, and no forecast of whether or where a film grows, even where the methods agree. A rule that we built on such steps called 22 of 50 published cases of selective deposition rightly (44%), where always saying “no selectivity” gets 25."], "doubts": ["Some of these results are doubtful; see the notes after them."], "reactions": [{"sort": "the group's replacement by the co-reactant", "equation": "C₃H₉Si* + H₂ → C₃H₁₀Si + H*", "reacting_bonds": {"where_the_path's_search_began": "at a Ti atom bonded to five N, for the first molecule that was tried", "bonds_to_form": ["H218–Si189"], "bonds_to_break": ["H217–H218"], "pairs_that_the_search_drew_together": ["H217–Ti131"], "bonds_free_to_break_or_stay": ["C198–Ti126"]}, "outcome": "One saddle was found on the path.", "values": [{"quantity": "energy of the highest saddle, from the reactants apart", "eV": {"r²SCAN+rVV10": 0.7, "optB88-vdW": 0.73, "rev-vdW-DF2": 0.71, "RPBE": 0.88}, "agreement": "The slab's 3 methods with dispersion agree on the sign, and span 0.03 eV, or 4% of r²SCAN+rVV10's value. RPBE, without dispersion, has the same sign as r²SCAN+rVV10."}, {"quantity": "largest rise to a saddle on the path itself", "definition": "The energy of the saddle less that of the path's start. That minimum lies above the reactants apart, so the rise from the gas is larger.", "eV": {"r²SCAN+rVV10": 0.56, "optB88-vdW": 0.58, "rev-vdW-DF2": 0.55, "RPBE": 0.5}, "agreement": "The slab's 3 methods with dispersion span 0.03 eV, or 5% of r²SCAN+rVV10's value."}, {"quantity": "reaction energy with all the products on the surface, from the reactants apart", "eV": {"r²SCAN+rVV10": -0.24, "optB88-vdW": -0.2, "rev-vdW-DF2": -0.15, "RPBE": 0.03}, "agreement": "The slab's 3 methods with dispersion agree on the sign, and span 0.09 eV, or 38% of r²SCAN+rVV10's value."}, {"quantity": "reaction energy with the by-product in the gas, from the reactants apart", "eV": {"r²SCAN+rVV10": 0.66, "optB88-vdW": 0.79, "rev-vdW-DF2": 0.65, "RPBE": -0.68}, "agreement": "The slab's 3 methods with dispersion agree on the sign, and span 0.14 eV, or 21% of r²SCAN+rVV10's value. RPBE, without dispersion, has the opposite sign to r²SCAN+rVV10."}, {"quantity": "desorption energy of the by-product, which includes the surface's relaxation afterwards, with no barrier searched for", "eV": {"r²SCAN+rVV10": 0.9, "optB88-vdW": 0.99, "rev-vdW-DF2": 0.79, "RPBE": -0.71}, "agreement": "The slab's 3 methods with dispersion agree on the sign, and span 0.20 eV, or 22% of r²SCAN+rVV10's value. RPBE, without dispersion, has the opposite sign to r²SCAN+rVV10."}], "states": [{"state": "the path's start", "is": "a minimum", "energy_eV": 0.14, "lengths_Å": {"H218–Si189": 3.29, "H217–H218": 0.76, "H217–Ti131": 3.57, "C198–Ti126": 2.75}, "bonded_neighbours_Å": {"Ti126": "N106 2.03, N143 2.10, N149 2.10, N144 2.10, N148 2.12", "Ti131": "N155 2.11, N154 2.12, N149 2.12, N111 2.14, N148 2.15, Si189 2.66", "Si189": "C190 1.89, C194 1.90, C198 1.91, Ti131 2.66", "C198": "H200 1.09, H201 1.10, H199 1.10, Si189 1.91", "H217": "H218 0.76, Ti132 2.12", "H218": "H217 0.76, Ti132 2.09"}, "bader_charges_e": {"Ti126": 1.91, "Ti131": 1.8, "Si189": 1.93, "C198": -0.76, "H217": 0.03, "H218": -0.04, "sum over the atoms from the gas": -0.01}, "work_function_eV": 4.54, "dipole_e_Å": -2.0, "other_bonds_since_the_reactants": "Ti132–H217 and Ti132–H218 formed"}, {"state": "the saddle", "is": "a saddle", "energy_eV": 0.7, "lengths_Å": {"H218–Si189": 1.87, "H217–H218": 0.99, "H217–Ti131": 2.85, "C198–Ti126": 2.81}, "angles_deg": {"H217–H218–Si189": 150}, "imaginary_wavenumber_per_cm": 828, "bonded_neighbours_Å": {"Ti126": "N106 2.02, N149 2.09, N143 2.10, N144 2.10, N148 2.12", "Ti131": "N111 2.09, N148 2.11, N154 2.11, N155 2.14, N149 2.14, Si189 2.87", "Si189": "H218 1.87, C190 1.87, C194 1.90, C198 1.90, Ti131 2.87", "C198": "H201 1.10, H200 1.10, H199 1.10, Si189 1.90", "H217": "H218 0.99, Ti132 1.90", "H218": "H217 0.99, Si189 1.87"}, "bader_charges_e": {"Ti126": 1.91, "Ti131": 1.85, "Si189": 2.14, "C198": -0.77, "H217": -0.29, "H218": -0.07}, "work_function_eV": 4.51, "dipole_e_Å": -1.98, "other_bonds_since_the_reactants": "Ti132–H217 formed"}, {"state": "the path's end", "is": "a minimum", "energy_eV": -0.24, "lengths_Å": {"H218–Si189": 1.52, "H217–H218": 2.74, "H217–Ti131": 3.43, "C198–Ti126": 2.91}, "bonded_neighbours_Å": {"Ti126": "N106 2.01, N149 2.10, N143 2.10, N144 2.10, N148 2.12", "Ti131": "H218 1.97, N111 2.05, N154 2.11, N148 2.11, N155 2.12, N149 2.12", "Si189": "H218 1.52, C190 1.85, C194 1.87, C198 1.87", "C198": "H201 1.09, H200 1.10, H199 1.10, Si189 1.87", "H217": "Ti132 1.72", "H218": "Si189 1.52, Ti131 1.97"}, "bader_charges_e": {"Ti126": 1.89, "Ti131": 1.88, "Si189": 2.91, "C198": -0.81, "H217": -0.46, "H218": -0.72}, "work_function_eV": 4.35, "dipole_e_Å": -1.82, "other_bonds_since_the_reactants": "Ti131–H218 and Ti132–H217 formed, and Ti131–Si189 parted"}, {"state": "the surface after the step", "is": "a minimum", "lengths_Å": {"H217–Ti131": 3.39}, "bonded_neighbours_Å": {"Ti126": "N106 1.99, N149 2.09, N143 2.09, N144 2.11, N148 2.12", "Ti131": "N111 2.00, N154 2.10, N155 2.11, N148 2.11, N149 2.12", "H217": "Ti132 1.72"}, "bader_charges_e": {"Ti126": 1.88, "Ti131": 1.88, "H217": -0.46}, "work_function_eV": 4.66, "dipole_e_Å": -2.13, "other_bonds_since_the_reactants": "Ti124–Si203 and Ti132–H217 formed, and Ti121–Si203 parted"}, {"state": "the leaving gas", "is": "a molecule of SiC₃H₁₀", "lengths_Å": {"H218–Si189": 1.49}, "bonded_neighbours_Å": {"Si189": "H218 1.49, C194 1.87, C198 1.87, C190 1.87", "C198": "H199 1.09, H200 1.09, H201 1.09, Si189 1.87", "H218": "Si189 1.49"}, "bader_charges_e": {"Si189": 2.9, "C198": -0.73, "H218": -0.72}, "homo_lumo_gap_eV": {"r²SCAN+rVV10": 7.37}}], "vibrations_at_its_top": {"method": "r²SCAN+rVV10, harmonic, with imaginary wavenumbers written as negative", "moving_atoms": "C3H11SiTi", "zero_point_energy_less_the_reactants_eV": 0.05, "wavenumbers_per_cm": [3117, 3094, 3089, 3060, 3048, 3042, 3012, 2961, 2961, 1470, 1463, 1449, 1445, 1442, 1434, 1357, 1257, 1244, 1234, 1210, 1123, 1008, 837, 827, 805, 729, 701, 677, 669, 664, 608, 549, 292, 263, 256, 251, 245, 244, 228, 201, 173, 154, 147, 129, 121, 85, 68, -829]}, "positions_Å": {"the saddle": "N106 6.68 0.00 10.25; N111 8.02 -2.67 10.25; Ti126 6.68 0.01 12.27; Ti131 8.00 -2.66 12.33; Ti132 10.67 -1.34 12.37; N143 4.69 0.66 12.28; N144 7.33 2.01 12.35; N148 6.00 -2.00 12.32; N149 8.67 -0.63 12.26; N154 7.34 -4.67 12.35; N155 10.03 -3.35 12.28; Si189 7.42 -2.08 15.08; C190 8.41 -2.14 16.67; H191 9.04 -3.03 16.72; H192 9.04 -1.26 16.76; H193 7.73 -2.15 17.53; C194 6.05 -3.39 15.18; H195 5.68 -3.49 16.20; H196 5.17 -3.11 14.59; H197 6.41 -4.38 14.88; C198 6.55 -0.39 15.05; H199 7.18 0.42 14.65; H200 5.57 -0.40 14.56; H201 6.33 -0.05 16.07; H217 9.97 -1.61 14.11; H218 9.04 -1.95 14.17", "the surface after the step": "N106 6.68 0.00 10.24; N111 8.02 -2.67 10.25; Ti126 6.69 0.00 12.23; Ti131 8.01 -2.68 12.24; Ti132 10.67 -1.34 12.42; N143 4.70 0.66 12.30; N144 7.33 2.00 12.34; N148 6.02 -2.00 12.39; N149 8.67 -0.67 12.32; N154 7.34 -4.67 12.35; N155 10.02 -3.34 12.29; H217 10.55 -1.48 14.13"}}], "rates": {"about": "Rates are by transition-state theory, from each named method's energies on r²SCAN+rVV10's structures, with a value for each temperature. The spread is the range of the methods' logarithms. rev-vdW-DF2 and optB88-vdW are close kin, so their agreement shows little. Gases are ideal, with their translation, rigid rotation, symmetry number and spin. Calculated vibrations are r²SCAN+rVV10's harmonic ones, of the whole molecule and of the surface's light atoms that it engages. A small imaginary one counts as real, and any under 50 cm⁻¹ is raised to that. Every site is taken to cover 0.2 nm², to match the calculated one, to ignore its neighbours and to trap each molecule that strikes it while it's empty. Desorption follows from that by detailed balance. “At once” marks a constant over kT/h, about 10¹³ s⁻¹, where this theory fails and no spread is given. A reaction's rate is how fast an unreacted site is converted for good, if that were its only reaction. A layer's group that leaves as a molecule counts as lost only once it's in the gas. The rate includes the wait for a molecule, so it can't exceed the collisions, and methods that all reach that limit may still differ on the barrier. Tunnelling, other conformers and a weakly bound molecule's free gliding are left out, so the spread isn't the whole error. These are single steps on an ideal face, and not rates of growth.", "celsius": [150, 250, 350, 450], "gas_pressure_Pa": 10, "log10_collisions_with_a_site_per_second": [5.3, 5.2, 5.2, 5.1], "reactions": [{"equation": "C₃H₉Si* + H₂ → C₃H₁₀Si + H*", "vibrations": "calculated", "log10_reverse_rate_constant_per_second": {"r²SCAN+rVV10": [2.3, 4.3, 5.6, 6.6], "rev-vdW-DF2": [3.3, 5.1, 6.3, 7.2], "optB88-vdW": [2.4, 4.3, 5.7, 6.6], "spread": [1.0, 0.8, 0.7, 0.6]}, "desorption_of_its_by_product": {"log10_prefactor_per_second_at_250_C": 17.1, "arrhenius_activation_energy_eV_at_250_C": {"r²SCAN+rVV10": 0.8, "rev-vdW-DF2": 0.69, "optB88-vdW": 0.89}, "log10_rate_constant_per_second": {"r²SCAN+rVV10": [7.6, 9.4, 10.6, 11.5], "rev-vdW-DF2": [8.8, 10.4, 11.5, 12.2], "optB88-vdW": [6.5, 8.6, 9.9, 10.9], "spread": [2.3, 1.8, 1.6, 1.3]}}, "log10_chance_that_a_colliding_molecule_reacts_before_it_leaves": {"r²SCAN+rVV10": [-10.8, -9.2, -8.1, -7.3], "rev-vdW-DF2": [-10.9, -9.3, -8.2, -7.4], "optB88-vdW": [-11.2, -9.5, -8.4, -7.5], "spread": [0.4, 0.3, 0.3, 0.2]}, "log10_rate_per_site_per_second": {"r²SCAN+rVV10": [-5.5, -4.0, -2.9, -2.1], "rev-vdW-DF2": [-5.7, -4.1, -3.0, -2.2], "optB88-vdW": [-6.0, -4.3, -3.2, -2.4], "spread": [0.5, 0.3, 0.3, 0.3]}}]}, "notes_on_the_results": {"doubts": ["The layer is crowded, in that its weakest molecule gains 0.4 eV less than a lone one in r²SCAN+rVV10. Any one molecule's loss can relieve that, so a fast loss may only thin the layer.", "No bound state of the whole molecule was found."]}, "run_times": ["r²SCAN+rVV10 relaxation, with the learned potential PET-MAD choosing the steps, 5 runs (204 to 218 atoms): 268 to 1,246 s each on 16 vCPUs (AMD EPYC, Intel Xeon).", "r²SCAN+rVV10 single point, with a search for lower electronic states, 8 runs (204 to 218 atoms): 994 to 2,893 s each on 16 vCPUs (AMD EPYC, Intel Xeon).", "r²SCAN+rVV10 relaxation of a molecule in the DFT code, with the learned potential PET-MAD choosing the steps, 2 runs (2 to 14 atoms): 15 to 23 s each on 8 vCPUs (AMD EPYC).", "r²SCAN+rVV10 single point of a molecule in the DFT code, with a search for lower electronic states, 2 runs (2 to 14 atoms): 15 to 88 s each on 8 vCPUs (AMD EPYC, Intel Xeon).", "search for the step's paths with the learned potential PET-MAD and D3(BJ) (218 atoms): 2,450 s on 32 vCPUs (Intel Xeon).", "r²SCAN+rVV10 search for saddles and their ends in the DFT code, with the learned potential PET-MAD choosing the steps (218 atoms): 9,072 s on 16 vCPUs (Intel Xeon).", "anneals by molecular dynamics, and relaxations with a learned potential, and not DFT (204 atoms): 71 s on one shared H100.", "rev-vdW-DF2 single point of a molecule in the DFT code, with a search for lower electronic states, 2 runs (2 to 14 atoms): 9 to 17 s each on 8 vCPUs (AMD EPYC).", "optB88-vdW single point of a molecule in the DFT code, with a search for lower electronic states, 2 runs (2 to 14 atoms): 10 to 17 s each on 8 vCPUs (AMD EPYC).", "RPBE single point of a molecule in the DFT code, with a search for lower electronic states, 2 runs (2 to 14 atoms): 5 to 10 s each on 8 vCPUs (AMD EPYC).", "rev-vdW-DF2 single point, with a search for lower electronic states (216 atoms): 1,259 s on 16 vCPUs (Intel Xeon).", "optB88-vdW single point, with a search for lower electronic states (216 atoms): 495 s on 16 vCPUs (AMD EPYC).", "RPBE single point, with a search for lower electronic states (216 atoms): 439 s on 16 vCPUs (AMD EPYC).", "rev-vdW-DF2 single points on 4 structures in the DFT code, with a search for lower electronic states (218 atoms): 1,877 s on 16 vCPUs (Intel Xeon).", "optB88-vdW single points on 4 structures in the DFT code, with a search for lower electronic states (218 atoms): 3,266 s on 16 vCPUs (Intel Xeon).", "RPBE single points on 4 structures in the DFT code, with a search for lower electronic states (218 atoms): 3,427 s on 16 vCPUs (Intel Xeon).", "r²SCAN+rVV10 force constants by finite differences in the DFT code, 7 runs (204 to 218 atoms): 687 to 7,372 s each on 16 vCPUs (AMD EPYC, Intel Xeon).", "r²SCAN+rVV10 force constants by finite differences in the DFT code, 2 runs (2 to 14 atoms): 29 to 603 s each on 8 vCPUs (AMD EPYC, Intel Xeon)."]}